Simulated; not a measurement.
{"series": "The ions of WHₙF, in the gas", "what_changes": "the number of H ligands, n", "about": "These values are gathered from the members' own records, and the series may have further members that aren't given here. A pair of members is compared in the methods that have both. The methods disagree on it if two put it in opposite orders, each by more than any stated margin, and it's otherwise too close to tell if one is within that margin. Signs are counted likewise. A percentage is null where the mean size is within the margin. Agreement between methods doesn't show that they're right.", "quantities": [{"quantity": "the vertical ionisation energy, in eV", "methods_and_checks": ["Single points in PySCF, in a triple-zeta basis with diffuse functions (quadruple zeta for CCSD(T)), on ωB97X-D3(BJ) structures, with a shared spin–orbit shift and, unless the value is vertical, zero-point energy. A member may never have been made. The check that follows covers only the members that are marked as within it. On 24 measured vertical ionisation energies of transition metals' compounds (d⁰ and d¹⁰ halides and oxides, metallocenes and two carbonyls), ωB97M-V is off by a mean of 0.22 eV (2.3%), which passes the limit of 5% that was set beforehand, as do its trends."], "members": [{"member": "WF", "note": "The spin–orbit shift, which is only rough for a transition metal's ions, is 0.11 eV for this value.", "ωB97M-V": 8.18, "PBE0-D3(BJ)": 8.32, "r²SCAN-D4": 8.32, "B2GP-PLYP-D3(BJ)": 8.14, "CCSD(T)": 8.19}, {"member": "WHF", "ωB97M-V": 8.48, "PBE0-D3(BJ)": 8.58, "r²SCAN-D4": 8.55, "B2GP-PLYP-D3(BJ)": 8.44, "CCSD(T)": 8.47}, {"member": "WH2F", "ωB97M-V": 8.71, "PBE0-D3(BJ)": 8.77, "r²SCAN-D4": 8.74, "B2GP-PLYP-D3(BJ)": 8.67, "CCSD(T)": 8.7}], "agreement": {"margin": 0.05, "all methods": {"on_each_member's_sign": {"agree": 3, "disagree": 0}, "on_each_pair's_order": {"agree": 3, "disagree": 0}}, "PBE0-D3(BJ) against ωB97M-V": {"on_each_member's_sign": {"agree": 3, "disagree": 0}, "on_each_pair's_order": {"agree": 3, "disagree": 0}, "mean_difference": 0.1, "mean_absolute_difference_as_percent_of_the_mean_size": 1.2, "mean_absolute_difference_in_changes_between_members_as_percent_of_their_mean_size": 15.1}, "r²SCAN-D4 against ωB97M-V": {"on_each_member's_sign": {"agree": 3, "disagree": 0}, "on_each_pair's_order": {"agree": 3, "disagree": 0}, "mean_difference": 0.08, "mean_absolute_difference_as_percent_of_the_mean_size": 0.9, "mean_absolute_difference_in_changes_between_members_as_percent_of_their_mean_size": 20.8}, "B2GP-PLYP-D3(BJ) against ωB97M-V": {"on_each_member's_sign": {"agree": 3, "disagree": 0}, "on_each_pair's_order": {"agree": 3, "disagree": 0}, "mean_difference": -0.04, "mean_absolute_difference_as_percent_of_the_mean_size": 0.5, "mean_absolute_difference_in_changes_between_members_as_percent_of_their_mean_size": 0.0}, "CCSD(T) against ωB97M-V": {"on_each_member's_sign": {"agree": 3, "disagree": 0}, "on_each_pair's_order": {"agree": 3, "disagree": 0}, "mean_difference": -0.00333, "mean_absolute_difference_as_percent_of_the_mean_size": 0.1, "mean_absolute_difference_in_changes_between_members_as_percent_of_their_mean_size": 3.8}}}, {"quantity": "the adiabatic ionisation energy, in eV", "methods_and_checks": ["Single points in PySCF, in a triple-zeta basis with diffuse functions (quadruple zeta for CCSD(T)), on ωB97X-D3(BJ) structures, with a shared spin–orbit shift and, unless the value is vertical, zero-point energy. A member may never have been made. Each ion has the lowest form that any start reached. Other isomers weren't searched for, and may lie lower. The check that follows covers only the members that are marked as within it. On 23 measured adiabatic ionisation energies of transition metals' compounds (small oxides, carbonyls, Cp compounds and three monofluorides), ωB97M-V is off by a mean of 0.22 eV (2.9%), which passes the limit of 5% that was set beforehand, as do its trends."], "members": [{"member": "WF", "note": "The spin–orbit shift, which is only rough for a transition metal's ions, is 0.12 eV for this value.", "ωB97M-V": 7.97, "PBE0-D3(BJ)": 8.08, "r²SCAN-D4": 8.09, "B2GP-PLYP-D3(BJ)": 7.93, "CCSD(T)": 8.0}, {"member": "WHF", "ωB97M-V": 8.26, "PBE0-D3(BJ)": 8.35, "r²SCAN-D4": 8.33, "B2GP-PLYP-D3(BJ)": 8.24, "CCSD(T)": 8.3}, {"member": "WH2F", "ωB97M-V": 8.51, "PBE0-D3(BJ)": 8.54, "r²SCAN-D4": 8.51, "B2GP-PLYP-D3(BJ)": 8.46, "CCSD(T)": 8.51}], "agreement": {"margin": 0.05, "all methods": {"on_each_member's_sign": {"agree": 3, "disagree": 0}, "on_each_pair's_order": {"agree": 3, "disagree": 0}}, "PBE0-D3(BJ) against ωB97M-V": {"on_each_member's_sign": {"agree": 3, "disagree": 0}, "on_each_pair's_order": {"agree": 3, "disagree": 0}, "mean_difference": 0.0767, "mean_absolute_difference_as_percent_of_the_mean_size": 0.9, "mean_absolute_difference_in_changes_between_members_as_percent_of_their_mean_size": 14.8}, "r²SCAN-D4 against ωB97M-V": {"on_each_member's_sign": {"agree": 3, "disagree": 0}, "on_each_pair's_order": {"agree": 3, "disagree": 0}, "mean_difference": 0.0633, "mean_absolute_difference_as_percent_of_the_mean_size": 0.8, "mean_absolute_difference_in_changes_between_members_as_percent_of_their_mean_size": 22.2}, "B2GP-PLYP-D3(BJ) against ωB97M-V": {"on_each_member's_sign": {"agree": 3, "disagree": 0}, "on_each_pair's_order": {"agree": 3, "disagree": 0}, "mean_difference": -0.0367, "mean_absolute_difference_as_percent_of_the_mean_size": 0.4, "mean_absolute_difference_in_changes_between_members_as_percent_of_their_mean_size": 5.6}, "CCSD(T) against ωB97M-V": {"on_each_member's_sign": {"agree": 3, "disagree": 0}, "on_each_pair's_order": {"agree": 3, "disagree": 0}, "mean_difference": 0.0233, "mean_absolute_difference_as_percent_of_the_mean_size": 0.3, "mean_absolute_difference_in_changes_between_members_as_percent_of_their_mean_size": 7.4}}}, {"quantity": "the adiabatic electron affinity, in eV", "methods_and_checks": ["Single points in PySCF, in a triple-zeta basis with diffuse functions (quadruple zeta for CCSD(T)), on ωB97X-D3(BJ) structures, with a shared spin–orbit shift and, unless the value is vertical, zero-point energy. A member may never have been made. Each ion has the lowest form that any start reached. Other isomers weren't searched for, and may lie lower. The check that follows covers only the members that are marked as within it. On 36 measured adiabatic electron affinities of transition metals' compounds (mostly oxides and carbonyls, with only two halides), ωB97M-V is off by a mean of 0.20 eV (9.8%), which passes the limit of 12% that was set beforehand, as do its trends."], "members": [{"member": "WF", "ωB97M-V": 1.36, "PBE0-D3(BJ)": 1.04, "r²SCAN-D4": 0.97, "B2GP-PLYP-D3(BJ)": 1.24, "CCSD(T)": 1.34}, {"member": "WHF", "note": "The methods disagree on the spin of WHF⁻: the sextet is lower in PBE0-D3(BJ) and r²SCAN-D4, by up to 0.13 eV. The relaxed WHF⁻ is taken as the quartet in every method.", "ωB97M-V": 1.25, "PBE0-D3(BJ)": 1.0, "r²SCAN-D4": 0.94, "B2GP-PLYP-D3(BJ)": 1.12, "CCSD(T)": 1.25}, {"member": "WH2F", "ωB97M-V": 1.0, "PBE0-D3(BJ)": 1.05, "r²SCAN-D4": 1.01, "B2GP-PLYP-D3(BJ)": 0.97, "CCSD(T)": 1.1}], "agreement": {"margin": 0.05, "all methods": {"on_each_member's_sign": {"agree": 3, "disagree": 0}, "on_each_pair's_order": {"agree": 0, "disagree": 1, "too_close_to_tell": 2}}, "PBE0-D3(BJ) against ωB97M-V": {"on_each_member's_sign": {"agree": 3, "disagree": 0}, "on_each_pair's_order": {"agree": 0, "disagree": 0, "too_close_to_tell": 3}, "mean_difference": -0.173, "mean_absolute_difference_as_percent_of_the_mean_size": 17.2, "mean_absolute_difference_in_changes_between_members_as_percent_of_their_mean_size": 102.8}, "r²SCAN-D4 against ωB97M-V": {"on_each_member's_sign": {"agree": 3, "disagree": 0}, "on_each_pair's_order": {"agree": 0, "disagree": 1, "too_close_to_tell": 2}, "mean_difference": -0.23, "mean_absolute_difference_as_percent_of_the_mean_size": 19.7, "mean_absolute_difference_in_changes_between_members_as_percent_of_their_mean_size": 111.1}, "B2GP-PLYP-D3(BJ) against ωB97M-V": {"on_each_member's_sign": {"agree": 3, "disagree": 0}, "on_each_pair's_order": {"agree": 3, "disagree": 0}, "mean_difference": -0.0933, "mean_absolute_difference_as_percent_of_the_mean_size": 7.8, "mean_absolute_difference_in_changes_between_members_as_percent_of_their_mean_size": 27.8}, "CCSD(T) against ωB97M-V": {"on_each_member's_sign": {"agree": 3, "disagree": 0}, "on_each_pair's_order": {"agree": 3, "disagree": 0}, "mean_difference": 0.0267, "mean_absolute_difference_as_percent_of_the_mean_size": 3.3, "mean_absolute_difference_in_changes_between_members_as_percent_of_their_mean_size": 33.3}}}, {"quantity": "the peak of the total cross section for ionisation by electrons, in Å²", "methods_and_checks": ["The binary-encounter-Bethe (BEB) model, on PySCF's Hartree–Fock orbitals with its threshold moved to DFT's ionisation energy, or on G₀W₀'s levels from ωB97X-D3(BJ). Both have core potentials beyond Ne. On 1 measured peak cross section of a transition metal's compound, BEB on Hartree–Fock's levels is off by 0.30 Å² (2.0%), but that is too few to judge."], "members": [{"member": "WF", "BEB on Hartree–Fock's levels": 6.92, "BEB on G₀W₀'s levels": 7.77}, {"member": "WHF", "BEB on Hartree–Fock's levels": 6.7, "BEB on G₀W₀'s levels": 7.77}, {"member": "WH2F", "BEB on Hartree–Fock's levels": 6.77, "BEB on G₀W₀'s levels": 7.86}], "agreement": {"BEB on G₀W₀'s levels against BEB on Hartree–Fock's levels": {"on_each_member's_sign": {"agree": 3, "disagree": 0}, "on_each_pair's_order": {"agree": 1, "disagree": 1, "too_close_to_tell": 1}, "mean_difference": 1.0, "mean_absolute_difference_as_percent_of_the_mean_size": 14.8, "mean_absolute_difference_in_changes_between_members_as_percent_of_their_mean_size": 109.1}}}, {"quantity": "the mean static electronic polarisability, in Å³", "methods_and_checks": ["ωB97M-V without its VV10 term, in PySCF, with all electrons in x2c-TZVPPall and diffuse functions. The polarisability is the electronic part alone, from the dipole in small static fields. The check that follows covers only the members that are marked as within it. On 16 measured polarisabilities (of hydrides, halides, three metallocenes and OsO4), ωB97M-V is off by a mean of 0.31 Å³ (3.6%), which passes the limit of 6% that was set beforehand, as do its trends."], "members": [{"member": "WF", "ωB97M-V": 8.25}, {"member": "WHF", "ωB97M-V": 7.49}, {"member": "WH2F", "ωB97M-V": 6.96}]}]}